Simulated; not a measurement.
{"formula": "Mg5Pt6Cu", "space_group": "Immm", "property": "relaxed structure and formation energy", "method": {"name": "r²SCAN", "program": "our DFT code", "known_error": "On alloys and other crystals with few anions or none in our tests, it missed measured formation enthalpies by 0.05 eV per atom and volumes by 1.5% on average. Its competing phases and elements may have used any of our builds. Put on one zero, their energies agreed within 0.13 meV per atom in nine of ten, but about one magnetic run in fifty ended in another state."}, "notes": ["A learned potential took the relaxation's first steps, and DFT finished it. No distortion of lower symmetry was looked for, except any that an order of spins or orbitals brings, so the crystal may be unstable against one.", "The values with spin–orbit coupling rest on a further run, with no atom moved. All the others leave it out. In our tests on six compounds, our DFT code and VASP differed by 0.01 eV per atom on average in the coupling's effect on the formation energy.", "The hull is built from a list of measured and predicted phases of these elements, in the same method. Most of those were relaxed by a learned potential and then loosely by DFT, which in a few left the potential's cell as it was.", "In our tests the cohesive energies of 22 transition metals missed by 0.4 eV per atom on average, and a compound carries its elements' errors in proportion.", "The states at the Fermi level are averaged over about 0.1 eV.", "A label such as Mg1 counts that element's sites, in the structure's order.", "The formation energy is relative to hcp Mg, fcc Pt and fcc Cu.", "Our list of phases has no other structure of this formula, so none was compared."], "values": {"formation_energy_eV_per_atom": -0.797, "energy_above_hull_meV_per_atom": 6, "cohesive_energy_eV_per_atom": 4.67, "band_gap_eV": 0.0, "states_at_fermi_level_per_eV_per_atom": 0.27, "unenhanced_sommerfeld_coefficient_mJ_per_K2_per_mol_of_atoms": 0.63, "density_g_per_cm3": 12.45, "volume_Å3_per_atom": 15.07, "magnetic_order": "none", "formation_energy_with_spin_orbit_eV_per_atom": -0.76, "band_gap_with_spin_orbit_eV": 0.0, "states_at_fermi_level_with_spin_orbit_per_eV_per_atom": 0.27, "dimensions_of_bonding": 3, "is_polar": false, "nearest_neighbours_Å": {"Mg–Pt": 2.67, "Pt–Cu": 2.7}, "neighbours": {"Mg1": "8 Pt (4 at 2.71 and 4 at 2.73 Å) and 4 Mg at 2.92 Å [cuboctahedron]", "Mg2": "8 Pt (2 at 2.67, 4 at 2.71 and 2 at 2.78 Å), 2 Cu at 2.88 Å and 2 Mg at 2.95 Å [cuboctahedron]", "Mg3": "8 Pt (2 at 2.72 and 6 at 2.73 Å) and 4 Mg (2 at 2.92 and 2 at 2.95 Å) [cuboctahedron]", "Pt1": "6 Mg (2 at 2.67 and 4 at 2.73 Å), 2 Cu at 2.71 Å and 4 Pt at 2.90 Å [cuboctahedron]", "Pt2": "1 Cu at 2.70 Å, 7 Mg at 2.71 to 2.78 Å and 4 Pt (2 at 2.90 and 2 at 2.94 Å) [cuboctahedron]", "Cu": "8 Pt (4 at 2.70 and 4 at 2.71 Å) and 4 Mg at 2.88 Å [cuboctahedron]"}, "lowest_mixture_of_other_formulas": [{"formula": "MgPt", "space_group": "P4/mmm", "share_of_atoms": 0.5, "formation_energy_eV_per_atom": -0.912, "structure_is_by_analogy": true}, {"formula": "Mg2Pt3Cu", "space_group": "Cmmm", "share_of_atoms": 0.5, "formation_energy_eV_per_atom": -0.694, "structure_is_by_analogy": true}], "energy_above_that_mixture_meV_per_atom": 6}, "structure": {"cell": {"a": 4.123, "b": 7.08, "c": 12.387}, "sites": [["Mg", "2a", 0, 0, 0], ["Mg", "4i", 0, 0, 0.3375], ["Mg", "4j", 0.5, 0, 0.1668], ["Pt", "4h", 0, 0.2476, 0.5], ["Pt", "8l", 0, 0.2517, 0.1652], ["Cu", "2d", 0.5, 0, 0.5]], "relaxed_in": "r²SCAN", "before_relaxation": {"source": "a calculated one from the Alexandria database", "space_group": "Immm", "cell": {"a": 4.145, "b": 7.245, "c": 12.416}, "sites": [["Mg", "2a", 0, 0, 0], ["Mg", "4i", 0, 0, 0.3389], ["Mg", "4j", 0.5, 0, 0.1673], ["Pt", "4h", 0, 0.2495, 0.5], ["Pt", "8l", 0, 0.2511, 0.1655], ["Cu", "2d", 0.5, 0, 0.5]]}}, "notes_on_the_results": {"notes": ["The relaxed crystal is itself among the listed phases, one from Alexandria.", "No lower state came from starting with parallel spins."]}, "run_times": {"relaxation_and_ground_state": ["The learned potential PET-MAD, first guess at the structure, which DFT may not use (12 atoms): 9 s on 4 vCPUs (Intel Xeon).", "Our DFT code, r²SCAN single point, 5 runs (12 atoms): from 14 s (48 k-points, spin-polarised) to 37 s (480 k-points) on 4 vCPUs (AMD EPYC), summing to 1.9 min.", "Our DFT code, r²SCAN relaxation, 2 runs (12 atoms): 13 s (243 k-points, 6 steps) and 19 s (480 k-points, 4 steps) on 16 vCPUs (AMD EPYC).", "Our DFT code, r²SCAN single point with band energies (12 atoms, 240 k-points, bands at 192 k-points): 16 s on 16 vCPUs (AMD EPYC).", "Our DFT code, r²SCAN single point with density of states (12 atoms, 135 k-points, 1,080-point k-mesh for the density of states): 14 s on 16 vCPUs (AMD EPYC).", "Our DFT code, r²SCAN+SOC single point with density of states (12 atoms, 135 k-points, 1,080-point k-mesh for the density of states): 43 s on 16 vCPUs (AMD EPYC).", "Together these used 36 vCPU-minutes."]}}